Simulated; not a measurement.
{"formula": "PbMgMnBr6", "space_group": "P-31c", "property": "orbital make-up of the electronic states", "method": {"name": "r²SCAN+U+rVV10 (U = 1.7 eV on Mn), with Löwdin's projections of the states", "program": "our DFT code", "known_error": "In our tests on eleven compounds of Cr to Ni, VASP's U, which acts on other orbitals than our DFT code's, gave the d states 1 to 9 points more of the valence edge, in one made the lowest empty state another band's, and moved the d states' centre up by up to 0.4 eV and the anion's p down by up to 0.6 in the five where those were compared, while another choice of orbitals often changes a share by 10 to 60% of itself."}, "notes": ["Our DFT code projects the states on free atoms' orbitals, made orthogonal by Löwdin's method, and our own script averages over energy, so counts and shares are approximate.", "A shell's centre is the mean energy of the middle 80% of its filled states, over all its element's atoms, and its marks are the means around their 10% and 90% points. Its count includes its share of the bonds, so a formally empty shell has one too.", "Energies are from the valence-band top, and states are counted down to −12 eV, or −17 for Pb 6s, Pb 6p and Br 4p. A shell may have gaps between its marks, so its centre is a mean and needn't be a level. Weight in a distant band can pull a mark far out, and the centre too.", "The U lowers the filled states of the shell that it acts on and raises the empty ones, so these figures depend on its size.", "The shares of the highest filled and the lowest empty state are means over any states that are degenerate with them. Those within 0.3 eV can differ, since a flatter band nearby can outweigh that state.", "The rest of the states lies in shells that aren't named, such as most elements' outer s, or in no orbital, as between the atoms. Most metals' empty p shells aren't projected on, so their neighbours' counts and shares take in part of that weight.", "These states are calculated without spin–orbit coupling, which would split Br 4p and Pb 6p.", "The remaining notes are on the crystal's structure and ground state.", "In our tests on five chlorides and bromides, the gap in r²SCAN with a U was up to 1.5 eV too narrow.", "With spin–orbit coupling a gap in r²SCAN+U+rVV10 is usually too narrow, so it needn't be nearer the real one than the gap without.", "r²SCAN+U+rVV10 can choose the wrong magnetic order, or give one to a crystal that really has none."], "structure": {"cell": {"a": 6.882, "c": 12.926}, "sites": [["Pb", "2b", 0, 0, 0], ["Mg", "2c", "1/3", "2/3", 0.25], ["Mn", "2d", "2/3", "1/3", 0.25], ["Br", "12i", -0.0019, 0.3619, 0.6322]], "relaxed_in": "r²SCAN+U+rVV10 (U = 1.7 eV on Mn)", "starting_structure": "a calculated one from the Alexandria database"}, "values": {"filled_shells": {"Pb 6s": {"electrons_per_atom": 2.0, "centre_eV": -6.68, "lower_mark_eV": -7.9, "upper_mark_eV": -1.1}, "Pb 6p": {"electrons_per_atom": 1.3, "centre_eV": null, "lower_mark_eV": null, "upper_mark_eV": -1.6}, "Mn 3d": {"electrons_per_atom": 5.2, "centre_eV": -3.22, "lower_mark_eV": -4.0, "upper_mark_eV": -1.1}, "Br 4p": {"electrons_per_atom": 5.6, "centre_eV": -1.97, "lower_mark_eV": -3.7, "upper_mark_eV": -0.7}}, "shares_within_0.3_eV_of_the_valence_band_top_percent": {"Br 4p": 76, "Mn 3d": 17, "Pb 6s": 5, "Pb 6p": 1, "the rest": 1}, "shares_within_0.3_eV_of_the_conduction_band_bottom_percent": {"Pb 6p": 58, "Mn 3d": 14, "Br 4p": 9, "the rest": 19}, "shares_of_the_highest_filled_state_percent": {"Br 4p": 76, "Mn 3d": 16, "Pb 6s": 7, "Pb 6p": 1, "the rest": 1}, "shares_of_the_lowest_empty_state_percent": {"Pb 6p": 58, "Mn 3d": 8, "Br 4p": 7, "the rest": 26}}, "ground_state": {"method": "r²SCAN+U+rVV10", "program": "our DFT code", "energy_above_hull_meV_per_atom": 33, "magnetic_order": "antiferromagnetic"}, "notes_on_the_results": {"notes": ["Part of Pb 6p lies far down, among the s bands, which pull its lower mark down to −14.2 eV, and can pull its centre too, which comes out at −4.22 eV, so neither is given as a value."]}, "run_times": {"this_property": ["Our DFT code, r²SCAN+U+rVV10 single point with density of states (18 atoms, 75 k-points, 500-point k-mesh for the density of states, spin-polarised): 2.5 min on 16 vCPUs (Intel Xeon)."]}}